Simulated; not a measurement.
{"formula": "YPtAl", "space_group": "Pnma", "property": "orbital make-up of the electronic states", "method": {"name": "r²SCAN, with Löwdin's projections of the states", "program": "our DFT code", "known_error": "In our tests on 61 crystals, our DFT code and VASP agreed within 0.05 eV on a centre and 1 point on a share nine times in ten, but another choice of orbitals often changes a share by 10 to 60% of itself, and typically moves a centre by 0.1 eV, or by 0.3 for an early metal's d and 0.7 for a metal's p."}, "notes": ["Our DFT code projects the states on free atoms' orbitals, made orthogonal by Löwdin's method, and our own script averages over energy, so counts and shares are approximate.", "A shell's centre is the mean energy of the middle 80% of its filled states, over all its element's atoms, and its marks are the means around their 10% and 90% points. Its count includes its share of the bonds, so a formally empty shell has one too.", "Energies are from the Fermi level, and states are counted down to −12 eV, or −17 for Y 4d and Al 3p. A shell may have gaps between its marks, so its centre is a mean and needn't be a level. Weight in a distant band can pull a mark far out, and the centre too.", "Densities of states are of both spins, and are converged to about 5%, except beside narrow peaks and in dips. Those at the Fermi level are averaged over about 0.1 eV, so beside a steep edge they take in its tail.", "The rest of the states lies in shells that aren't named, such as most elements' outer s, or in no orbital, as between the atoms. Most metals' empty p shells aren't projected on, so their neighbours' counts and shares take in part of that weight.", "The d shell of Y is wide enough to take in part of the neighbours' states, so its weight in the filled states and at the Fermi level can be too high.", "These states are calculated without spin–orbit coupling, which would split Pt 5d."], "caution": "The crystal's structure or ground state is in some doubt; see the notes after the results.", "values": {"filled_shells": {"Y 4d": {"electrons_per_atom": 2.0, "centre_eV": -2.8, "lower_mark_eV": -6.0, "upper_mark_eV": -0.4}, "Pt 5d": {"electrons_per_atom": 9.0, "centre_eV": -3.97, "lower_mark_eV": -5.0, "upper_mark_eV": -2.8}, "Al 3p": {"electrons_per_atom": 2.3, "centre_eV": -3.09, "lower_mark_eV": -6.2, "upper_mark_eV": -0.5}}, "states_at_the_fermi_level_per_eV_per_atom": 0.47, "mean_states_per_eV_per_atom_in_ranges_from_the_fermi_level": {"−1.5 to 0 eV": 0.48, "−0.3 to 0 eV": 0.39, "0 to 0.3 eV": 0.6, "0 to 1.5 eV": 0.48}, "shares_at_the_fermi_level_percent": {"Y 4d": 42, "Al 3p": 31, "Pt 5d": 11, "the rest": 16}, "states_at_the_fermi_level_per_eV_per_atom_of_its_element": {"Y 4d": 0.59, "Pt 5d": 0.15, "Al 3p": 0.44}}, "structure": {"cell": {"a": 6.909, "b": 4.424, "c": 7.695}, "sites": [["Y", "4c", 0.027, 0.25, 0.1827], ["Pt", "4c", 0.2755, 0.25, 0.8852], ["Al", "4c", 0.1463, 0.25, 0.5652]], "relaxed_in": "r²SCAN", "starting_structure": "a calculated one from the Materials Project"}, "ground_state": {"method": "r²SCAN", "program": "our DFT code", "energy_above_hull_meV_per_atom": 0, "magnetic_order": "none"}, "notes_on_the_results": {"notes": ["Within 1.5 eV of the Fermi level the density of states, per eV and atom and averaged over about 0.1 eV, is highest (0.99) at the upper end of that range. Within 1.5 eV of the Fermi level it is lowest (0.28) at the lower end of that range.", "The remaining notes are on the crystal's structure and ground state.", "Learned potentials relaxed some other structures of this formula and put them higher, and DFT didn't calculate them, so one may still be lower."]}, "run_times": {"this_property": ["Our DFT code, r²SCAN single point with density of states (12 atoms, 200 k-points, 1,350-point k-mesh for the density of states): 17 s on 16 vCPUs (AMD EPYC)."]}}